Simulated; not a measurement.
{"fragment": "cyclo[C(C(C)(CH2))CCC(CH3)(O)CHCH]", "formula": "C10H7O", "face": "Ru(10-11)", "about": "Part of a network of reactions for the thermal atomic layer deposition of Ru on itself. The slab was cut from the crystal at rev-vdW-DF2's lattice (a = 2.711, c = 4.276 Å), and is 6.5 Å thick, with its lowest 50% of atoms held. In rev-vdW-DF2 its surface energy is 10% above that of the lowest face that was tried, (0001). In rev-vdW-DF2's tests of this slab with Cl, CO and an adatom, a finer k-mesh than the energies' moved an energy of adsorption by up to 0.02 eV (1.0%), a wider cell (where the site was the same) by 0.008 eV (0.4%), and more held layers by 0.09 eV (4.8%), where the percentages are of those energies' mean size.", "method": "Plane-wave PAW DFT. rev-vdW-DF2 made the structures and vibrations, from starts that learned potentials proposed, and r²SCAN+rVV10, optB88-vdW and RPBE are single points on those structures. optB88-vdW is close kin to rev-vdW-DF2, so their agreement shows little, and RPBE has no dispersion, so it binds large fragments too weakly. A star marks what is adsorbed. Each fragment is alone in its cell on a clean face, where a film that grows is crowded and rough. Energies are electronic, with no zero-point energy unless they say so. The slab is Ru96, with its lowest 48 atoms held, in a cell of 1.59 nm² by 25 Å, with a dipole correction. Its k-mesh is 2×2 shifted for structures and 2×2 shifted for energies, which are extrapolated from a Gaussian smearing of 0.2 eV. Each energy had a search for lower electronic states. rev-vdW-DF2's also tested for a magnet, and the other methods have spin only where it found one. Free molecules and solids were relaxed in rev-vdW-DF2 too, in cells and meshes of their own, and each method has one cutoff for them and the slab. Atoms count as bonded within 1.22 times the sum of their covalent radii plus 0.1 Å, and hollows of different stacking aren't told apart. Wavenumbers are with the slab held still, so by the reduced mass the stretch of a bond to one of its atoms is too low, by up to about half where that atom is much the lighter.", "search": "The learned potential PET-MAD relaxed 112 starts, which were made by docking it at random sites. It then tried 96 changes to the lowest. Another learned potential relaxed 144 more starts. DFT relaxed 4 of the proposed structures.", "known_errors": ["Against 9 binding energies of H, O and small molecules on Ru, Rh and Ir, derived from measurements, the mean absolute error was 0.33 eV (29% of the mean size) in rev-vdW-DF2, 0.49 (43%) in r²SCAN+rVV10, 0.33 (29%) in optB88-vdW and 0.29 (25%) in RPBE. In rev-vdW-DF2, all of them were too strong. RPBE's error is mostly that of NH₃ and two alkanes, which it binds too weakly or not at all. In rev-vdW-DF2, 7 differences between them of over 0.2 eV (0.61 on average) were 25% off, and 100% had the right sign. So rev-vdW-DF2 missed our pass mark (0.2 eV and 25%, with differences under 50% off and 85% right in sign). Trends between faces are barely tested. No measured case had a halogen, a precursor or a large ligand, or was on Mo or a compound.", "A random 75 early fragments were searched again, about three times as hard and from another seed. In rev-vdW-DF2 that found a state over 0.1 eV lower (3% of a mean formation energy) in 6 of them, by at most 0.8 eV. The larger ones among them had had about 50 to 65 starts on PET-MAD, where later ones have 112."], "first_starts_that_became_something_else_on_PET-MAD": {"CH3C(O)CCC(C(C)(CH2))CHCH*": 9, "CH3C(O)CHCHC(CC)C(C)CH2*": 4, "[C][C]([CH2])[C]1[C][C][C]2([CH3])[O][CH]2[CH]1*": 3, "cyclo[C(C(C)(CH2))CCC(CH3)CHCH]* + O*": 3, "others": 17}, "formation_energy_eV": {"reaction": "10 CH4(g) + H2O(g) → cyclo[C(C(C)(CH2))CCC(CH3)(O)CHCH]* + 17.5 H2(g)", "rev-vdW-DF2": 8.67, "r²SCAN+rVV10": 9.82, "optB88-vdW": 8.95, "RPBE": 12.82, "range": "4.15 eV, 41% of their mean size (1.15 eV without RPBE)", "signs": "agree"}, "in_rev-vdW-DF2": {"bonded": "C to 4 Ru; C to 1 Ru (×5); C to 2 Ru (×2); O to 2 Ru", "bonds_to_the_slab_Å": {"C1–Ru(s)": [2.14, 2.16, 2.17, 2.19], "C2–Ru(s)": [2.12], "C3–Ru(s)": [2.2], "C6–Ru(s)": [2.25], "C7–Ru(s)": [2.08, 2.22], "C8–Ru(s)": [2.08, 2.2], "O14–Ru(s)": [2.04, 2.16], "C15–Ru(s)": [2.14], "C17–Ru(s)": [2.33]}, "own_bonds_Å": {"C1–C2": 1.49, "C2–C3": 1.48, "C2–C6": 1.48, "C6–C7": 1.47, "C7–C8": 1.43, "C8–C9": 1.53, "C9–C10": 1.53, "C9–O14": 1.47, "C9–C15": 1.54, "C6–C17": 1.49, "C15–C17": 1.45}, "bader_charge_e": -1.96, "bader_charges_e": {"C1": -0.57, "C2": -0.06, "C3": -0.17, "C6": -0.08, "C7": -0.28, "C8": -0.3, "C9": 0.46, "C10": 0.03, "O14": -0.93, "C15": -0.13, "C17": -0.14}, "work_function_eV": {"clean": 5.2, "with_it": 4.7}, "d_band_centre_of_the_bonded_atoms_when_clean_eV": -1.37, "largest_move_of_a_slab_atom_Å": 0.16, "wavenumbers_cm-1": "142 158 186 210 235 243 283 304 344 361 382 427 436 471 475 492 538 543 569 580 595 634 647 673 717 780 791 848 887 906 925 932 1012 1023 1046 1082 1132 1152 1186 1228 1248 1300 1322 1344 1375 1422 1432 2944 2947 2973 2999 3017 3020 3025", "poses_and_their_eV_above_it_on_the_structures_mesh": [["C to 4 Ru; C to 1 Ru (×5); C to 2 Ru (×2); O to 2 Ru", 0.0], ["C to 3 Ru; C to 1 Ru (×5); C to 2 Ru (×2); O to 3 Ru", 0.27], ["C to 4 Ru; C to 1 Ru (×4); C to 2 Ru (×3); O to 2 Ru", 0.43], ["C to 4 Ru; C to 1 Ru (×2); C to 2 Ru (×2); O to 2 Ru", 0.76]], "structure_Å": "C1 0.00 0.00 0.93; C2 1.26 -0.08 1.71; C3 1.86 -1.39 2.02; H4 2.77 -1.34 2.64; H5 1.14 -2.12 2.41; C6 2.06 1.17 1.71; C7 3.51 1.18 1.44; C8 4.29 2.37 1.47; C9 3.78 3.63 2.19; C10 4.27 3.71 3.63; H11 5.37 3.73 3.64; H12 3.90 4.62 4.11; H13 3.93 2.83 4.19; O14 4.28 4.84 1.51; C15 2.24 3.68 2.10; H16 1.81 4.47 2.73; C17 1.43 2.49 1.94; H18 0.47 2.47 2.47; Ru(s) 1.71 0.28 -0.33; Ru(s) -0.03 -1.82 -0.26; Ru(s) -2.02 -0.15 0.09; Ru(s) -0.33 1.95 0.06; Ru(s) 2.60 -2.22 0.12; Ru(s) 3.49 2.35 -0.44; Ru(s) 4.34 -0.12 0.05; Ru(s) 6.00 2.01 0.14; Ru(s) 5.21 4.48 -0.27; Ru(s) 3.20 6.11 0.14; Ru(s) 1.43 3.98 0.14"}, "run_times": ["a search for a fragment's poses with the learned potential PET-MAD (114 atoms): 832 s on 16 vCPUs (Intel Xeon).", "relaxations with a learned potential, and not DFT (114 atoms): 23 s on one shared H100.", "rev-vdW-DF2 relaxation of a slab, 5 runs (96 to 114 atoms): 107 to 822 s each on 16 vCPUs (AMD EPYC, Intel Xeon).", "rev-vdW-DF2 single point on a slab, with a search for lower electronic states, 3 runs (96 to 114 atoms): 45 to 626 s each on 16 vCPUs (AMD EPYC, Intel Xeon).", "r²SCAN+rVV10 single point on a slab, with a search for lower electronic states, 2 runs (96 to 114 atoms): 314 to 422 s each on 16 vCPUs (AMD EPYC, Intel Xeon).", "optB88-vdW single point on a slab, with a search for lower electronic states, 2 runs (96 to 114 atoms): 58 to 79 s each on 16 vCPUs (AMD EPYC).", "RPBE single point on a slab, with a search for lower electronic states, 2 runs (96 to 114 atoms): 39 to 44 s each on 16 vCPUs (AMD EPYC).", "rev-vdW-DF2 force constants of an adsorbate by finite differences in the DFT code, 3 runs (114 atoms): 1,173 to 2,236 s each on 16 vCPUs (AMD EPYC, Intel Xeon)."]}